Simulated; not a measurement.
{"formula": "BiSc(BO3)2", "space_group": "R-3", "property": "band gap", "method": {"name": "HSE06, without phonons or spin–orbit coupling, but for the values that name the coupling", "program": "dft", "known_error": "In our tests on 56 compounds of Tl, Pb or Bi, HSE06 without spin–orbit coupling missed the measured gap by 0.5 eV on average, and was usually too wide."}, "notes": ["HSE06's band edges were sought on its k-mesh, at points where the ground state's bands lie at or near their edges, and where its own levels pointed to a narrower gap. So a place that symmetry doesn't fix is usually taken from those bands, and is only rough.", "The change that spin–orbit coupling makes to the gap is from HSE06 made self-consistent with it.", "In our tests on 16 gaps under 4 eV, HSE06 with the coupling was 0.2 eV narrower than measured on average, and it can be 1 eV narrower in an ionic crystal.", "Coordinates of k are in the reciprocal axes of the conventional cell."], "values": {"band_gap_eV": 5.13, "gap_type": "indirect", "valence_top_at": "near k = (0.17, 0.13, 0.51)", "conduction_bottom_at": "zone-boundary point k = (0.5, 0, 0.5)", "least_direct_gap_eV": 5.31, "least_direct_gap_at": "near k = (0.32, 0.09, 0.65)", "band_gap_with_spin_orbit_eV": 4.26, "least_direct_gap_with_spin_orbit_eV": 4.4}, "structure": {"cell": {"a": 4.949, "c": 16.133}, "sites": [["Bi", "3a", 0, 0, 0], ["Sc", "3b", 0, 0, 0.5], ["B", "6c", 0, 0, 0.2438], ["O", "18f", 0.0341, 0.2937, 0.2448]], "relaxed_in": "r²SCAN", "starting_structure": "a calculated one, made by putting other elements into a structure from the Materials Project or the Crystallography Open Database and relaxing it with the learned potential PET-OMat"}, "ground_state": {"method": "r²SCAN", "program": "dft", "energy_above_hull_meV_per_atom": 0, "band_gap_eV": 4.19, "band_gap_with_spin_orbit_eV": 3.4, "magnetic_order": "none"}, "run_times": {"this_property": ["HSE06 single point with band energies, 2 runs (10 atoms): 8 s (36 k-points, bands at 3 k-points) and 12 s (4×4×4 k-mesh, bands at 2 k-points) on 16 vCPUs (AMD EPYC).", "HSE06+SOC single point with band energies (10 atoms, 36 k-points, bands at 3 k-points): 47 s on 16 vCPUs (AMD EPYC).", "Together these used 18 vCPU-minutes."]}}